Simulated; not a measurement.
{"formula": "C14H12N2O3S", "space_group": "P-1", "property": "refractive index and optical absorption", "method": {"name": "r²SCAN+rVV10 by independent particles, moved to HSE06's gap, without excitons, local fields, phonons or spin–orbit coupling", "program": "dft", "known_error": "In our tests on three crystals of molecules or rare-gas atoms the refractive index was 6 to 9% too high, partly because their relaxed cells are denser than the measured ones."}, "notes": ["Local fields, which are strong in a molecule or a molecular ion, would lower the index most along its bonds, and can halve the birefringence, though they hardly changed a carbonate's.", "The onsets rest on HSE06's gap, which is too narrow in such crystals, and leave out excitons, which lower a real edge and so take back much of that error, or reverse it. In our two tests, that gap lay 0.3 and 0.4 eV above the measured edge of absorption.", "Coordinates of k are in the reciprocal axes of the conventional cell.", "The remaining notes are on the crystal's structure and ground state.", "In a crystal of molecules, the gap in r²SCAN+rVV10 was typically 35 to 45% narrower than by G₀W₀ in our tests."], "structure": {"cell": {"a": 4.864, "b": 11.148, "c": 11.802, "alpha": 75.4, "beta": 80.01, "gamma": 80.44}, "sites": [["C", "2i", 0.0118, 0.4627, 0.3108], ["C", "2i", 0.0132, 0.5836, 0.1107], ["C", "2i", 0.0496, 0.8996, 0.7235], ["C", "2i", 0.0566, 0.8499, 0.8439], ["C", "2i", 0.1327, 0.4828, 0.1922], ["C", "2i", 0.2007, 0.0007, 0.6706], ["C", "2i", 0.2193, 0.3369, 0.8543], ["C", "2i", 0.2095, 0.8973, 0.9089], ["C", "2i", 0.2176, 0.458, 0.6521], ["C", "2i", 0.3324, 0.3586, 0.7352], ["C", "2i", 0.3542, 0.0458, 0.7379], ["C", "2i", 0.3646, 0.9962, 0.8574], ["C", "2i", 0.3836, 0.1546, 0.55], ["C", "2i", 0.3867, 0.3985, 0.155], ["H", "2i", 0.0635, 0.2268, 0.1137], ["H", "2i", 0.0955, 0.3832, 0.3749], ["H", "2i", 0.1059, 0.1012, 0.419], ["H", "2i", 0.1038, 0.5995, 0.0183], ["H", "2i", 0.2045, 0.856, 1.0028], ["H", "2i", 0.3125, 0.2594, 0.9177], ["H", "2i", 0.3063, 0.474, 0.5598], ["H", "2i", 0.3833, 0.3032, 0.2079], ["H", "2i", 0.4036, 0.3976, 0.0617], ["H", "2i", 0.4496, 0.2245, 0.4727], ["H", "2i", 0.4219, 0.5693, 0.8328], ["H", "2i", 0.4877, 0.0316, 0.9066], ["O", "2i", 0.098, 0.1492, 0.3356], ["O", "2i", 0.2275, 0.8021, 0.2152], ["O", "2i", 0.2419, 0.6805, 0.4243], ["N", "2i", 0.2231, 0.0705, 0.555], ["N", "2i", 0.4757, 0.1444, 0.6568], ["S", "2i", 0.3789, 0.7417, 0.3121]], "relaxed_in": "r²SCAN+rVV10", "starting_structure": "a measured one from the Crystallography Open Database"}, "values": {"refractive_index_at_long_wavelengths": 1.82, "electronic_permittivity": 3.32, "refractive_index_at_589_nm": 1.88, "refractive_index_at_589_nm_by_polarisation": {"at 35° from a": 1.78, "at 36° from b": 1.86, "at 41° from c": 1.99}, "birefringence_at_long_wavelengths": 0.194, "birefringence_at_589_nm": 0.215, "abbe_number": 18, "onset_of_direct_absorption_at_1_per_μm_eV": 3.36, "onset_above_band_gap_eV": 0.08, "onset_of_direct_absorption_at_10_per_μm_eV": 4.36, "direct_absorption_at_589_nm_per_μm": 0, "efficiency_of_an_ideal_solar_cell_0.5_μm_thick_by_direct_absorption_percent": 1.8}, "ground_state": {"method": "r²SCAN+rVV10", "program": "dft", "energy_above_hull_meV_per_atom": 237, "magnetic_order": "none"}, "notes_on_the_results": {"notes": ["Every transition is moved up by 0.75 eV, which makes the least direct gap 3.34 eV, as in HSE06. The band gap in HSE06 is 3.28 eV, and without phonons nothing is absorbed between the two.", "The transition across r²SCAN+rVV10's least direct gap, at a point near k = (0.5, 0, 0.17), is weak: its Kane energy 2|p|²/m is 0.04 eV, as a mean over polarisations. The first transition at that point whose mean Kane energy is 1 eV or more lies 1.46 eV higher.", "Some polarisation reaches 1 per μm at 3.34 eV, and at 4.34 eV all of them do, a spread of 0.99 eV. The first polarisation lies at 18° from b and the last at 45° from b, 54° apart.", "Up to 10 eV, the mean ε₂, smoothed by 0.1 eV, has peaks of 0.55 at 3.7 eV, 6.7 at 5.4 eV and 3.5 at 6.2 eV."]}, "run_times": {"this_property": ["HSE06 single point with band energies (64 atoms, 20 k-points, bands at 7 k-points): 81 s on 32 vCPUs (Intel Xeon).", "r²SCAN+rVV10 single point with independent-particle optics (64 atoms, 32 k-points, 252 bands, k·p interpolation between the k-points): 60 s on 16 vCPUs (Intel Xeon).", "r²SCAN+rVV10 single point with independent-particle optics (64 atoms, 32 k-points, 1 k-point for the optics, 89 empty bands): 57 s on 16 vCPUs (Intel Xeon).", "Together these used 74 vCPU-minutes."]}}